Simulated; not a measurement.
{"formula": "YCo3O6", "space_group": "C2/m", "property": "point defect", "of": {"defect": "O vacancy", "site": ["O", "8j", 0.2319, 0.3345, 0.6928]}, "method": {"name": "DD-RSH-CAM supercell at one k-point, with the atoms held where r²SCAN left them after a search in PBEsol, and corrected for its size", "program": "VASP 6.6.1, with our DFT code for the band gap and the permittivities, and pydefect 0.10.1 for the correction", "known_error": "Seven anion vacancies' levels were 0.2 eV from measured ones on average."}, "notes": ["Charges from +2 to −2 were calculated, in a supercell of 80 atoms whose images lie 9.8 Å apart. There, at one mean-value k-point, away from Γ, VASP relaxed twelve defect structures with PBEsol, and then, with r²SCAN, the best at each charge that the defect held. A relaxation stops, often at its first step in the second functional, once it is predicted to gain under 4 meV more in the first or 8 meV in the second, and that gain is counted. One that runs out of steps may have up to 50 meV left. The size correction (after Kumagai and Oba) uses a static permittivity of 11.2 to 11.6 by axis. Of two sites it is on the one that is lowest at a charge of +2, by 0.05 eV in PBEsol. Its other charges were started only there, and on another site its levels may differ.", "The host's Co may turn high-spin beside a defect, which wasn't sought, so lower states may have been missed.", "The remaining notes are on the crystal's structure and ground state.", "The gap in r²SCAN is typically 20 to 30% too narrow, by our tests."], "caution": "Some of these results are doubtful; see the notes after them.", "values": {"stable_charges": null, "transition_levels": null}, "structure": {"cell": {"a": 4.881, "b": 8.448, "c": 5.452, "beta": 107.28}, "sites": [["Y", "2a", 0, 0, 0], ["Co", "2d", 0, 0.5, 0.5], ["Co", "4h", 0, 0.1682, 0.5], ["O", "4i", 0.2277, 0, 0.6907], ["O", "8j", 0.2319, 0.3345, 0.6928]], "relaxed_in": "r²SCAN", "starting_structure": "a guess, made by putting other elements into another crystal's structure, and relaxing or resizing it with learned potentials"}, "ground_state": {"method": "r²SCAN", "program": "our DFT code", "energy_above_hull_meV_per_atom": 5, "magnetic_order": "none"}, "notes_on_the_results": {"notes": ["VASP then ran DD-RSH-CAM on five of the defect's structures and on the perfect cell, with the atoms held. Those are the states that were stable in r²SCAN or might become so, and the hybrid hasn't tested any other charge. The valence-band top is the perfect cell's highest level, moved by r²SCAN's step from its k-point to the true top, and the gap of 6.5 eV is DD-RSH-CAM's by our DFT code. DD-RSH-CAM's share of exact exchange falls from 100% at short range to 17% at long range, which is the inverse of the crystal's electronic permittivity, and is half way between at 0.3 Å. Where a band edge is made of d levels whose shell isn't full, DD-RSH-CAM's gap can be far too wide: by 1 to 3 eV in the monoxides from MnO to NiO (Liu et al., 2020, J. Phys.: Condens. Matter 32, 015502). In our tests it is 0.7 eV too wide in TiO₂, whose shell is empty, and in LiCoO₂, whose cobalt has no moment, it is 6.5 eV where HSE06 gives 4.2.", "Its levels in DD-RSH-CAM aren't settled, since not every run finished soundly.", "Counting from the valence-band top, the study from r²SCAN's energies, in HSE06's gap of 4.2 eV, has (+1/0) at 1.63 eV; (0/−1) at 3.02 eV; (−1/−2) at 3.59 eV. That puts (+1/0) 2.54 eV, (0/−1) 1.15 eV and (−1/−2) 0.58 eV below HSE06's conduction-band bottom.", "These further numbers aren't settled. By DD-RSH-CAM's own states, at +2, 0 and −2, (+2/0) lies 1.77 eV above the valence-band top, and (0/−2) lies 3.00 eV below the conduction-band bottom."]}, "run_times": {"this_property": ["Our DFT code, r²SCAN DFPT permittivity and Born charges with their ground state (10 atoms, 180 k-points, further k-points of its own for the field's response): 26 s on 16 vCPUs (Intel Xeon).", "Our DFT code, RPA@r²SCAN dielectric matrix at one q-point with its ground state (10 atoms, 5 k-points, 963 empty bands, 150 eV screening cutoff): 13 s on 16 vCPUs (Intel Xeon).", "Our DFT code, DD-RSH-CAM single point (10 atoms, 100 k-points): 37 s on 16 vCPUs (Intel Xeon).", "Our DFT code, DD-RSH-CAM's screened stand-in single point with band energies (10 atoms, 100 k-points, bands at 9 k-points): 89 s on 16 vCPUs (Intel Xeon).", "Our DFT code, r²SCAN single point (10 atoms, 100 k-points): 6 s on 4 vCPUs (Intel Xeon).", "Our DFT code, HSE06 single point with band energies (10 atoms, 100 k-points, bands at 9 k-points): 79 s on 16 vCPUs (Intel Xeon).", "Our DFT code, r²SCAN single point with band energies (10 atoms, 180 k-points, bands at 4 k-points): 9 s on 4 vCPUs (Intel Xeon).", "Our DFT code, r²SCAN DFPT Γ-point phonons, permittivity and Born charges with their ground state (10 atoms, 180 k-points, further k-points of its own for the field's response): 33 s on 16 vCPUs (Intel Xeon).", "pydefect, finite-size charge corrections, 17 runs: 1 to 3 s each on 4 vCPUs, summing to 37 s.", "Its runs, timed or not, include those on the perfect crystal, and the semilocal search for the defect's structures."]}}